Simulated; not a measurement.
{"formula": "CsUPo2", "space_group": "P6_3/mmc", "property": "relaxed structure and formation energy", "method": {"name": "r²SCAN+rVV10", "program": "dft", "known_error": "On compounds of Pa to Cm in our tests, with or without rVV10, it missed over 50 measured formation enthalpies by 0.07 to 0.08 eV per atom and 147 volumes by 2.2% on average."}, "notes": ["DFT took every step of the relaxation. No distortion of lower symmetry was looked for, except any that an order of spins or orbitals brings, so the crystal may be unstable against one.", "The values with spin–orbit coupling rest on a further run, with no atom moved and the spins started along c. All the others leave it out. With Pa to Cm we haven't tested the coupling's effect on the formation energy against measurement, and it can differ much between functionals and between programs.", "The hull is built from a list of measured and predicted phases of these elements, in the same method. Most of those were relaxed by a learned potential and then loosely by DFT, which in a few left the potential's cell as it was.", "In our tests the cohesive energies of Th to Cm missed by up to 1 eV per atom.", "Without spin–orbit coupling, which lowers free atoms of Tl, Pb, Bi and Po, the cohesive energy is too high.", "The density takes Po's mass number as 209.", "Our list of phases has no other structure of this formula, so none was compared.", "Nearly all the compounds of Po from which the hull is built are copies of like elements' compounds, so a missing competing phase is likelier than usual.", "A partly filled 5f shell has several states in r²SCAN, and a calculation can end in one that is up to 0.1 eV per atom above the lowest, with another gap and another ranking of the magnetic orders.", "The moments on uranium are the spins alone, without the orbital moment, which opposes the spin and is usually as large or larger. The real moments on uranium, and their order, may be quite different, or they may vanish.", "Without spin–orbit coupling, the gap in r²SCAN+rVV10 of a compound of Pb, Bi or Po can be far wider than the real one, as it is in PbTe and Bi₂Te₃.", "With spin–orbit coupling a gap in r²SCAN+rVV10 is usually too narrow, so it needn't be nearer the real one than the gap without.", "r²SCAN+rVV10 can choose the wrong magnetic order, or give one to a crystal that really has none."], "caution": "Some of these results are doubtful; see the notes after them.", "values": {"formation_energy_eV_per_atom": -0.991, "energy_above_hull_meV_per_atom": 0, "cohesive_energy_eV_per_atom": 3.91, "band_gap_eV": 0.34, "gap_is_direct": true, "least_direct_gap_eV": 0.34, "density_g_per_cm3": 7.45, "volume_Å3_per_atom": 43.95, "magnetic_order": "ferromagnetic", "kind_of_order_is_decided_in_this_method": false, "net_moment_μB_per_formula_unit": 3.0, "formation_energy_with_spin_orbit_eV_per_atom": -0.869, "band_gap_with_spin_orbit_eV": 0.0, "dimensions_of_bonding": 3, "is_polar": false, "nearest_neighbours_Å": {"U–Po": 3.28, "Cs–Po": 3.85}, "neighbours": {"Cs": "6 Po at 3.85 Å and 6 Cs at 4.73 Å", "U": "6 Po at 3.28 Å [octahedron]", "Po": "3 U at 3.28 Å and 3 Cs at 3.85 Å"}, "lowest_mixture_of_other_formulas": [{"formula": "Cs2U3Po6", "space_group": "C2/m", "share_of_atoms": 0.825, "formation_energy_eV_per_atom": -0.9, "structure_is_by_analogy": true}, {"formula": "Cs2Po", "space_group": "P6_3/mmc", "share_of_atoms": 0.15, "formation_energy_eV_per_atom": -1.135, "structure_is_by_analogy": true}, {"formula": "U", "share_of_atoms": 0.025}], "energy_above_that_mixture_meV_per_atom": -79}, "structure": {"cell": {"a": 4.734, "c": 18.113}, "sites": [["Cs", "2c", "1/3", "2/3", 0.25], ["U", "2a", 0, 0, 0], ["Po", "4f", "1/3", "2/3", 0.6001]], "relaxed_in": "r²SCAN+rVV10", "before_relaxation": {"source": "a guess, made by putting other elements into another crystal's structure, with its cell estimated from like compounds, by learned potentials and a fit to DFT's volumes", "space_group": "P6_3/mmc", "cell": {"a": 4.685, "c": 18.664}, "sites": [["Cs", "2c", "1/3", "2/3", 0.25], ["U", "2a", 0, 0, 0], ["Po", "4f", "1/3", "2/3", 0.6004]]}}, "notes_on_the_results": {"notes": ["The formation energy is relative to bcc Cs, α-U and simple cubic Po.", "The relaxed crystal is itself among the listed phases, one built by analogy with a form of CsUTe₂.", "Polonium and uranium have no stable isotopes, so this crystal is radioactive.", "The magnetic order is undecided, since the lowest states are too close to rank with confidence.", "The gap depends on the order: in r²SCAN+rVV10 and on the same k-points, another state, with opposed spins and no net moment, has a gap that is 0.07 eV wider.", "The magnetic order is in doubt, since the runs that ranked the orders may have filled the orbitals differently.", "The band gap is direct, at M. Both edges of the gap belong to the majority spin.", "With spin–orbit coupling it has no gap, as the valence and conduction bands, of both spins together, overlap by at least 0.42 eV."]}, "run_times": {"relaxation_and_ground_state": ["r²SCAN+rVV10 single point, 8 runs: from 15 s (8 atoms, 54 k-points, light settings) to 7.7 min (8 atoms, 128 k-points, spin-polarised) on 4 vCPUs, summing to 22 min.", "r²SCAN+rVV10 single point, 4 runs (16 atoms, spin-polarised): from 2.4 min to 5.4 min (both of those: 36 k-points, light settings) on 16 vCPUs, summing to 16 min.", "r²SCAN+rVV10 single point (32 atoms, 24 k-points, spin-polarised, light settings): 19 min on 32 vCPUs (Intel Xeon).", "r²SCAN+rVV10 relaxation, 7 runs (spin-polarised): from 61 s (8 atoms, 128 k-points, 5 steps) to 4.2 min (16 atoms, 64 k-points, 2 steps) on 16 vCPUs, summing to 19 min.", "r²SCAN+rVV10 single point with band energies, 2 runs (8 atoms, 128 k-points, spin-polarised): 75 s (bands at 17 k-points) and 3.4 min (bands at 56 k-points) on 16 vCPUs.", "r²SCAN+rVV10 single point with band energies (8 atoms, 54 k-points, bands at 11 k-points, spin-polarised): 5.7 min on 4 vCPUs (Intel Xeon).", "r²SCAN+rVV10+SOC single point with band energies (8 atoms, 54 k-points, bands at 11 k-points): 98 s on 16 vCPUs (AMD EPYC).", "Together these used 23 vCPU-hours."]}}